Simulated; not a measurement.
{"formula": "Cs3NaCr2Br9", "space_group": "P-3m1", "property": "orbital make-up of the electronic states", "method": {"name": "r²SCAN+U+rVV10 (U = 1 eV on Cr), with Löwdin's projections of the states", "program": "our DFT code", "known_error": "In our tests on eleven compounds of Cr to Ni, VASP's U, which acts on other orbitals than our DFT code's, gave the d states 1 to 9 points more of the valence edge, in one made the lowest empty state another band's, and moved the d states' centre up by up to 0.4 eV and the anion's p down by up to 0.6 in the five where those were compared, while another choice of orbitals often changes a share by 10 to 60% of itself."}, "notes": ["Our DFT code projects the states on free atoms' orbitals, made orthogonal by Löwdin's method, and our own script averages over energy, so counts and shares are approximate.", "A shell's centre is the mean energy of the middle 80% of its filled states, over all its element's atoms, and its marks are the means around their 10% and 90% points. Its count includes its share of the bonds, so a formally empty shell has one too.", "Energies are from the valence-band top, and states are counted down to −17 eV. A shell may have gaps between its marks, so its centre is a mean and needn't be a level. Weight in a distant band can pull a mark far out, and the centre too.", "The U lowers the filled states of the shell that it acts on and raises the empty ones, so these figures depend on its size.", "The shares of the highest filled and the lowest empty state are means over any states that are degenerate with them. Those within 0.3 eV can differ, since a flatter band nearby can outweigh that state.", "The rest of the states lies in shells that aren't named, such as most elements' outer s, or in no orbital, as between the atoms. Most metals' empty p shells aren't projected on, so their neighbours' counts and shares take in part of that weight.", "The empty d shell of Cs isn't projected on, so the other atoms' shares take in part of that weight.", "These states are calculated without spin–orbit coupling, which would split Br 4p and Cs 5p.", "The remaining notes are on the crystal's structure and ground state.", "In our tests on five chlorides and bromides, the gap in r²SCAN with a U was up to 1.5 eV too narrow.", "r²SCAN+U+rVV10 can choose the wrong magnetic order, or give one to a crystal that really has none."], "caution": "The crystal's structure or ground state is in some doubt; see the notes after the results.", "structure": {"cell": {"a": 7.563, "c": 9.327}, "sites": [["Cs", "1a", 0, 0, 0], ["Cs", "2d", "1/3", "2/3", 0.3389], ["Na", "1b", 0, 0, 0.5], ["Cr", "2d", "1/3", "2/3", 0.836], ["Br", "3e", 0.5, 0, 0], ["Br", "6i", 0.1741, 0.8259, 0.6825]], "relaxed_in": "r²SCAN+U+rVV10 (U = 1 eV on Cr)", "starting_structure": "a calculated one from the Alexandria database"}, "values": {"filled_shells": {"Cs 5p": {"electrons_per_atom": 6.0, "centre_eV": -7.66, "lower_mark_eV": -7.7, "upper_mark_eV": -7.5}, "Cr 3d": {"electrons_per_atom": 4.6, "centre_eV": -2.79, "lower_mark_eV": -4.2, "upper_mark_eV": -1.1}, "Br 4p": {"electrons_per_atom": 5.6, "centre_eV": -2.63, "lower_mark_eV": -4.3, "upper_mark_eV": -1.5}}, "shares_within_0.3_eV_of_the_valence_band_top_percent": {"Cr 3d": 60, "Br 4p": 33, "the rest": 7}, "shares_within_0.3_eV_of_the_conduction_band_bottom_percent": {"Cr 3d": 63, "Br 4p": 29, "the rest": 8}, "shares_of_the_highest_filled_state_percent": {"Cr 3d": 60, "Br 4p": 33, "the rest": 7}, "shares_of_the_lowest_empty_state_percent": {"Cr 3d": 60, "Br 4p": 27, "the rest": 13}, "other_spins_edge_below_the_valence_band_top_eV": 1.16, "other_spins_edge_above_the_conduction_band_bottom_eV": 2.4, "top_and_bottom_have_opposite_spins": false}, "ground_state": {"method": "r²SCAN+U+rVV10", "program": "our DFT code", "energy_above_hull_meV_per_atom": 28, "magnetic_order": "ferromagnetic", "kind_of_order_is_decided_in_this_method": false}, "notes_on_the_results": {"notes": ["The highest energy at which Cs 5p holds most of the states is −7.51 eV, and the next band begins 1.80 eV above that.", "The remaining notes are on the crystal's structure and ground state.", "The magnetic order is undecided, since an order that lay near or below parallel spins in rougher runs has no final run on this structure.", "A distortion to a lower symmetry strains the crystal by up to 0.9% and shifts atoms by up to 0.05 Å, which is averaged out in the structure that is given.", "The electrons with a U may settle in several states, and this is the lowest that a search found in this cell."]}, "run_times": {"this_property": ["Our DFT code, r²SCAN+U+rVV10 single point with density of states (30 atoms, 48 k-points, 240-point k-mesh for the density of states, spin-polarised): 3.8 min on 16 vCPUs (AMD EPYC)."]}}